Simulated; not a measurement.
{"formula": "PuSe2I2", "space_group": "P-1", "property": "effective masses", "method": {"name": "r²SCAN+rVV10 without spin–orbit coupling or phonons, as the bare bands' conductivity masses, averaged over each edge's carriers at 300 K", "program": "The DFT code and BoltzTraP2 26.3.1"}, "notes": ["A carrier's mass is the harmonic mean over directions.", "The distance to the next band is the least at one k-point, among the states within 0.1 eV of the edge.", "The moments are held in their order, which a real crystal may have lost at 300 K. Another order, even of nearly the same energy, can halve or double a heavy mass.", "Values are capped at 50 mₑ. A heavier mass is only rough, and the interpolation's noise can make it far too light.", "In reality an actinide's 5f bands are much changed by spin–orbit coupling and by correlation, which are left out, so the figures for any edge that is made of them are only a rough guide.", "The remaining notes are on the crystal's structure and ground state.", "A partly filled 5f shell has several states in r²SCAN, and a calculation can end in one that is up to 0.1 eV per atom above the lowest, with another gap and another ranking of the magnetic orders.", "r²SCAN puts the filled 5f levels of plutonium too high and the empty ones too low, so the real gap may be much wider than r²SCAN's, as it was by 1.5 to 2 eV in our tests of three dioxides.", "r²SCAN+rVV10 can choose the wrong magnetic order, or give one to a crystal that really has none."], "caution": "Some of these results are doubtful; see the notes after them.", "values": {"electron_mass_mₑ": 28, "electron_masses_by_direction_mₑ": {"at 2° from [1−10]": 14, "at 2° from [110]": 31, "normal to the ab plane": "over 50"}, "electron_mass_within_layers_mₑ": 19, "electron_density_of_states_mass_mₑ": 15, "effective_density_of_conduction_states_at_300_K_per_cm3": 1.4e+21, "distance_to_the_next_conduction_band_of_its_spin_eV": 0.01, "hole_mass_mₑ": 9.3, "hole_masses_by_direction_mₑ": {"at 13° from [1−10]": 4.5, "at 13° from [10−1]": 14, "at 3° from [111]": 29}, "hole_mass_within_layers_mₑ": 7.8, "hole_density_of_states_mass_mₑ": 7.4, "effective_density_of_valence_states_at_300_K_per_cm3": 5e+20, "distance_to_the_next_valence_band_of_its_spin_eV": 0.07}, "structure": {"cell": {"a": 7.63, "b": 7.654, "c": 7.866, "alpha": 86.72, "beta": 64.16, "gamma": 59.87}, "sites": [["Pu", "2i", 0.1483, 0.1409, 0.4975], ["Se", "2i", 0.1666, 0.9371, 0.1832], ["Se", "2i", 0.1873, 0.7671, 0.6314], ["I", "2i", 0.2833, 0.424, 0.2447], ["I", "2i", 0.3316, 0.2013, 0.7574]], "relaxed_in": "r²SCAN+rVV10", "starting_structure": "a calculated one from the Open Quantum Materials Database"}, "ground_state": {"method": "r²SCAN+rVV10", "program": "dft", "energy_above_hull_meV_per_atom": 14, "magnetic_order": "antiferromagnetic"}, "notes_on_the_results": {"notes": ["Electrons: 13.5 mₑ at 2° from [1−10], 31.0 at 2° from [110] and 5600 normal to the ab plane, with a harmonic mean of 28.2. Within the layers the mass runs from 13.5 mₑ at 2° from [1−10] to 31.0 at 2° from [110], with a harmonic mean of 18.9. Their density-of-states mass, with all bands and valleys, is 14.9 mₑ. At the edge's own wavevector, the next band of its spin lies 0.11 eV higher. Among the states within 0.1 eV of the edge, that vertical distance falls to about 0.01 eV.", "HSE06 puts a band edge in another valley, so the masses may differ from these.", "The gap of these bands, 0.50 eV, is well under HSE06's, 0.84, so their edges may be other states than the real ones, or have other shapes.", "The magnetic cell is twice as large as the crystal's primitive cell. That folds the bands, so the next band can be the same one, brought from another wavevector.", "The remaining notes are on the crystal's structure and ground state.", "The ground state's moments on plutonium are the spins alone, without the orbital moments that spin–orbit coupling brings. The real moments on plutonium, and their order, may be quite different, or they may vanish.", "The ground state's band edges weren't searched for again with spin–orbit coupling, so its gap with that may be too wide."], "on_the_method": {"known_error": "We have no test on magnets or on bands as narrow as its electrons' and holes', whose masses depend strongly on the functional, and whose real carriers often hop as small polarons."}}, "run_times": {"this_property": ["r²SCAN+rVV10 single point with band energies, 6 runs (20 atoms, 72 k-points, spin-polarised): from 4.3 min (bands at 7 k-points) to 16 min (bands at 320 k-points) on 16 vCPUs (Intel Xeon), summing to 50 min.", "BoltzTraP2, band interpolation and Boltzmann transport (20 atoms, 24 bands, 311 irreducible k-points): 8 s on 4 vCPUs (Intel Xeon).", "Together these used 13 vCPU-hours."]}}